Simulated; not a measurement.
{"formula": "Ti3C", "space_group": "Immm", "property": "Bader charges", "method": {"name": "r²SCAN, with Bader's analysis of the density", "program": "our DFT code", "known_error": "In our tests on over 100 crystals, our DFT code's and VASP's mean charges of an element differed by 0.01 e in the median, and by about 0.3 e at most, in perchlorates, where our DFT code's match a calculation with all the electrons."}, "notes": ["Sites are numbered by element in the order of the structure's list, and are given only where an element's atoms differ by 0.05 e or more.", "A Bader charge is not an oxidation state: in a salt it's usually smaller, and in an alloy it also counts how the atoms share the space.", "Our own script averages the atoms' charges, and gives any maximum of the density on a bond between two like atoms of a non-metal or metalloid to those atoms.", "Electrons between the atoms, as in an electride, count as an atom's unless the density has a maximum there."], "values": {"mean_charges_e": {"Ti": 0.82, "C": -2.47}, "charges_of_unlike_sites_e": {"Ti1": 0.61, "Ti2": 0.93}, "mean_basin_volumes_Å3": {"Ti": 14.5, "C": 14.9}}, "structure": {"cell": {"a": 3.083, "b": 4.171, "c": 9.084}, "sites": [["Ti", "2a", 0, 0, 0], ["Ti", "4i", 0, 0, 0.343], ["C", "2d", 0.5, 0, 0.5]], "relaxed_in": "r²SCAN", "starting_structure": "a calculated one from the Open Quantum Materials Database"}, "ground_state": {"method": "r²SCAN", "program": "our DFT code", "energy_above_hull_meV_per_atom": 80, "magnetic_order": "none"}, "run_times": {"this_property": ["Our DFT code, r²SCAN single point with Bader charges (4 atoms, 3,888 k-points): 27 s on 4 vCPUs (AMD EPYC)."]}}